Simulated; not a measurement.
{"formula": "LaYIn6", "space_group": "P-6m2", "property": "relaxed structure and formation energy", "method": {"name": "r²SCAN", "program": "dft", "known_error": "On alloys and other crystals with few anions or none in our tests, it missed measured formation enthalpies by 0.05 eV per atom and volumes by 1.5% on average. Its competing phases and elements may have used any of our builds. Put on one zero, their energies agreed within 0.13 meV per atom in nine of ten, but about one magnetic run in fifty ended in another state."}, "notes": ["A learned potential took the relaxation's first steps, and DFT finished it. No distortion of lower symmetry was looked for, except any that an order of spins or orbitals brings, so the crystal may be unstable against one.", "The hull is built from a list of measured and predicted phases of these elements, in the same method. Most of those were relaxed by a learned potential and then loosely by DFT, which in a few left the potential's cell as it was.", "In our tests the cohesive energies of 22 transition metals missed by 0.4 eV per atom on average, and a compound carries its elements' errors in proportion.", "The states at the Fermi level are averaged over about 0.1 eV.", "A label such as In1 counts that element's sites, in the structure's order.", "The formation energy is relative to double hcp La, hcp Y (ferromagnetic in r²SCAN, unlike the real metal; the moments lower that metal by about 40 meV per Y atom) and tetragonal In."], "values": {"formation_energy_eV_per_atom": -0.524, "energy_above_hull_meV_per_atom": 39, "cohesive_energy_eV_per_atom": 3.33, "band_gap_eV": 0.0, "states_at_fermi_level_per_eV_per_atom": 0.36, "unenhanced_sommerfeld_coefficient_mJ_per_K2_per_mol_of_atoms": 0.84, "density_g_per_cm3": 7.34, "volume_Å3_per_atom": 25.92, "magnetic_order": "none", "dimensions_of_bonding": 3, "is_polar": false, "nearest_neighbours_Å": {"In–In": 3.13, "Y–In": 3.29, "La–In": 3.34}, "neighbours": {"La": "12 In (6 at 3.34 and 6 at 3.43 Å) [anticuboctahedron]", "Y": "12 In (6 at 3.29 and 6 at 3.43 Å) [anticuboctahedron]", "In1": "8 In (4 at 3.14, 2 at 3.26 and 2 at 3.60 Å), 2 Y at 3.29 Å and 2 La at 3.43 Å [anticuboctahedron]", "In2": "8 In (2 at 3.13, 4 at 3.14 and 2 at 3.73 Å), 2 La at 3.34 Å and 2 Y at 3.43 Å [anticuboctahedron]"}, "lowest_mixture_of_other_formulas": [{"formula": "YIn3", "space_group": "Pm-3m", "share_of_atoms": 0.5, "formation_energy_eV_per_atom": -0.528, "structure_is_from": "the Materials Project"}, {"formula": "LaIn3", "space_group": "P6_3/mmc", "share_of_atoms": 0.5, "formation_energy_eV_per_atom": -0.598, "structure_is_by_analogy": true}], "energy_above_that_mixture_meV_per_atom": 39}, "structure": {"cell": {"a": 6.856, "c": 5.095}, "sites": [["La", "1a", 0, 0, 0], ["Y", "1d", "1/3", "2/3", 0.5], ["In", "3j", 0.5084, 0.4916, 0], ["In", "3k", 0.8187, 0.1813, 0.5]], "relaxed_in": "r²SCAN", "before_relaxation": {"source": "a calculated one from the Alexandria database", "space_group": "P-6m2", "cell": {"a": 6.767, "c": 5.291}, "sites": [["La", "1a", 0, 0, 0], ["Y", "1d", "1/3", "2/3", 0.5], ["In", "3j", 0.5058, 0.4942, 0], ["In", "3k", 0.8229, 0.1771, 0.5]]}}, "notes_on_the_results": {"notes": ["Another structure of this formula, one from the Materials Project in space group P4/mmm, lies 35 meV per atom below the crystal. That structure has a formation energy of −0.560 eV per atom and 25.9 Å³ per atom, and is listed with 8 atoms in its primitive cell. On its own mesh of k-points, that structure's gap is zero in r²SCAN.", "No moments survive from a start with parallel spins."]}, "run_times": {"relaxation_and_ground_state": ["The learned potential PET-MAD, first guess at the structure, which DFT may not use (8 atoms): 17 s on 4 vCPUs (AMD EPYC).", "r²SCAN single point, 4 runs (8 atoms): from 11 s (175 k-points, light settings) to 27 s (490 k-points) on 4 vCPUs (Intel Xeon), summing to 79 s.", "r²SCAN relaxation (8 atoms, 288 k-points, 5 steps): 31 s on 4 vCPUs (Intel Xeon).", "r²SCAN relaxation (8 atoms, 490 k-points, 3 steps): 15 s on 16 vCPUs (Intel Xeon).", "r²SCAN single point with band energies (8 atoms, 288 k-points, bands at 116 k-points): 33 s on 4 vCPUs (Intel Xeon).", "Together these used 15 vCPU-minutes."]}}